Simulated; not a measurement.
{"formula": "InGaO3", "space_group": "P6_3/mmc", "property": "quasiparticle band gap", "method": {"name": "G₀W₀ from r²SCAN, without phonons or spin–orbit coupling, but for the values that name the coupling", "program": "dft", "known_error": "In our tests on 25 oxides such as SnO₂, CaO and LaAlO₃, G₀W₀ from r²SCAN missed 12 measured band gaps by 0.4 eV on average, either way, and lay 0.3 above 13 edges of absorption."}, "notes": ["For the gap with spin–orbit coupling, each band edge is moved as the coupling moves it in r²SCAN.", "Excitons absorb light below this gap: by some tens of meV in a covalent semiconductor, by up to several tenths of an eV in an oxide, and by 1 to 4 eV where molecular ions or separate groups, such as NO₂⁻ or VO₄³⁻, hold them.", "The DFT code gives the quasiparticle levels, and our own scripts extrapolate them in plane waves and k-points and interpolate them onto a denser mesh of k-points.", "Coordinates of k are in the reciprocal axes of the conventional cell."], "values": {"band_gap_eV": 3.64, "gap_type": "indirect", "valence_top_at": "near k = (0.22, 0.02, 0)", "conduction_bottom_at": "Γ", "least_direct_gap_eV": 3.94, "least_direct_gap_at": "Γ", "numerical_error_eV": 0.08, "quasiparticle_weight_at_valence_top": 0.77, "quasiparticle_weight_at_conduction_bottom": 0.84, "gap_between_the_same_states_in_r²SCAN_eV": 2.22, "gap_between_the_same_states_with_bare_exchange_eV": 11.3, "band_gap_with_spin_orbit_eV": 3.64, "least_direct_gap_with_spin_orbit_eV": 3.94}, "measured": ["Measured on GaInO3 (β-Ga2O3 type, C2/m): band gap 3.3 eV (approximate)."], "structure": {"cell": {"a": 3.321, "c": 12.046}, "sites": [["In", "2a", 0, 0, 0], ["Ga", "2c", "1/3", "2/3", 0.25], ["O", "2b", 0, 0, 0.25], ["O", "4f", "1/3", "2/3", 0.0875]], "relaxed_in": "r²SCAN", "starting_structure": "a measured one from the Crystallography Open Database"}, "ground_state": {"method": "r²SCAN", "program": "dft", "energy_above_hull_meV_per_atom": 0, "band_gap_eV": 2.22, "magnetic_order": "none"}, "notes_on_the_results": {"notes": ["On 128 k-points, with the screening and the empty bands cut off at 100 eV, G₀W₀'s gap is an unconverged 3.23 eV. Extrapolating the mesh, from 72 and 128 points, changes that by 0.00 eV. Extrapolating the basis, by runs with harder PAW files and cutoffs of up to 260 eV on a coarser mesh, and by a remainder that is fitted to higher cutoffs in small cells, changes it by +0.41 eV. An edge lies between the mesh's points, where the correction is interpolated. The numerical error is about ±0.08 eV, mostly from the basis.", "Spin–orbit coupling changes r²SCAN's gap by under 0.02 eV."]}, "run_times": {"this_property": ["G₀W₀@r²SCAN quasiparticle energies with their ground state, 5 runs (10 atoms): from 25 s (12 k-points, 305 bands, 100 eV screening cutoff) to 13 min (12 k-points, 1,155 bands, 260 eV screening cutoff) on 4 vCPUs (Intel Xeon), summing to 26 min.", "G₀W₀@r²SCAN quasiparticle energies with their ground state (10 atoms, 128 k-points, 305 bands, 100 eV screening cutoff): 3.2 min on 16 vCPUs (AMD EPYC).", "r²SCAN single point with band energies, 2 runs (10 atoms, 98 k-points): 3 s (bands at 1 k-point) and 4 s (bands at 26 k-points) on 4 vCPUs.", "r²SCAN+SOC single point with band energies (10 atoms, 98 k-points, with a search for the band edges): 20 s on 16 vCPUs (AMD EPYC).", "Together these used 2.7 vCPU-hours."]}}